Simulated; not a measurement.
{"formula": "Zn2In3Ga4", "space_group": "P-1", "property": "plasma frequency and Fermi velocity", "method": {"name": "r²SCAN", "program": "The DFT code and BoltzTraP2 26.3.1", "known_error": "In our tests on 28 metals, its plasma frequencies missed the measured ones by 13% in the median and were mostly too high, most of all in the magnets Fe and FeSn, at 1.7 and 2.6 times the measured."}, "notes": ["The sums over the Fermi surface are at 300 K, without spin–orbit coupling. The plasma frequency is Drude's, unscreened. All electrons are taken to have one mean free path λ, which isn't calculated. Correlations that make electrons heavier are left out.", "The remaining notes are on the crystal's structure and ground state.", "The crystal's structure is within 0.1 Å of space group C2/m."], "caution": "Some of these results are doubtful; see the notes after them.", "values": {"plasma_frequency_eV": 7.39, "rms_fermi_velocity_1e5_m_per_s": 11.6, "resistivity_times_mean_free_path_1e-16_ohm_m2": 10.9, "lowest_plasma_frequency_eV": 6.13, "highest_plasma_frequency_eV": 8.56, "resistivity_times_mean_free_path_along_best_axis_1e-16_ohm_m2": 8.61, "resistivity_times_mean_free_path_along_worst_axis_1e-16_ohm_m2": 14.8}, "structure": {"cell": {"a": 4.228, "b": 6.364, "c": 8.068, "alpha": 108.36, "beta": 90.18, "gamma": 109.38}, "sites": [["Zn", "2i", 0.3422, 0.6857, 0.2372], ["In", "1a", 0, 0, 0], ["In", "2i", 0.3614, 0.7222, 0.6012], ["Ga", "2i", 0.038, 0.0753, 0.6685], ["Ga", "2i", 0.2798, 0.5581, 0.8954]], "relaxed_in": "r²SCAN", "starting_structure": "a calculated one from the Alexandria database"}, "ground_state": {"method": "r²SCAN", "program": "dft", "energy_above_hull_meV_per_atom": 85, "magnetic_order": "none"}, "notes_on_the_results": {"notes": ["The plasma frequency is 8.56 eV at 2° from c, 7.29 along a and 6.13 at 2° from the normal to the ac plane, with a root mean square of 7.39. On their own k-mesh, these sums have 0.33 states per eV and atom at the Fermi level.", "The resistivity times λ is 8.61 × 10⁻¹⁶ Ω m² at 2° from c, 10.9 along a and 14.8 at 2° from the normal to the ac plane, with a harmonic mean of 10.9.", "A check of the slopes at some points suggests that the interpolation makes the plasma frequency about 3% too low.", "The remaining notes are on the crystal's structure and ground state.", "The crystal's relaxation moved far from the starting structure."]}, "run_times": {"this_property": ["r²SCAN single point with band energies, 14 runs (9 atoms, 240 k-points): from 14 s (bands at 218 k-points) to 91 s (bands at 2,494 k-points) on 16 vCPUs, summing to 12 min.", "BoltzTraP2, band interpolation and Boltzmann transport, 3 runs (9 atoms, 7 bands): from 12 s (218 irreducible k-points) to 21 s (1,622 irreducible k-points) on 4 vCPUs (AMD EPYC), summing to 45 s.", "BoltzTraP2, band interpolation and Boltzmann transport, 2 runs (9 atoms, 7 bands): 43 s (4,342 irreducible k-points) and 5.9 min (12,471 irreducible k-points) on 32 vCPUs (AMD EPYC).", "Together these used 6.9 vCPU-hours."]}}